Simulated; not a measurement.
{"formula": "Ca4SmO(BO3)3", "space_group": "Cm", "property": "spontaneous polarisation and its reversal", "method": {"name": "r²SCAN, by the Berry phase along a path from a relaxed non-polar structure, at 0 K", "program": "Our DFT code, with our own scripts for that structure, the path, the branch and the barrier", "known_error": "No measurement tests this route's polarisation, but those of 22 ferroelectric phases were typically 28% from the measured ones in our tests."}, "notes": ["The polarisation by this route is the change from the reference, a non-polar structure halfway to the reversed crystal, on the one branch that the Berry phase follows over 8 points of a path from there to the crystal, which are interpolated and not relaxed. It is the charge that this route carries, and one that moves other atoms, or turns whole molecules, can give another size or the opposite sign.", "The components add as vectors along the cell's oblique axes, and so aren't projections.", "The reference was relaxed with its symmetry held, and is given with its own axes, origin and order of sites.", "The ideal field comes from the path's steepest slope of the energy against the polarisation, with the whole crystal turning over at once. Real crystals switch at far lower fields, by moving the walls between domains, if they don't break down first.", "References were sought only in the crystal's primitive cell. An antipolar order that needs a larger cell wasn't tried, and could lie far lower, even below the crystal.", "The tests that give the known error had no compound of Sm.", "The remaining notes are on the crystal's structure and ground state.", "Sm is calculated as trivalent, with its 4f electrons held in the core, so their moment and levels are left out. Its PAW file is pslibrary's, regenerated with an added f projector that was set by agreement with VASP.", "Sm's empty 4f level may really lie below the conduction band, and narrow the gap.", "The gap in r²SCAN is usually too narrow, unless a real 4f level lies inside it."], "caution": "Some of these results are doubtful; see the notes after them.", "structure": {"cell": {"a": 8.093, "b": 15.981, "c": 3.574, "beta": 101.35}, "sites": [["Ca", "4b", 0, 0.1129, 0], ["Ca", "4b", 0.1242, 0.3176, 0.331], ["Sm", "2a", 0.3578, 0, 0.6705], ["B", "2a", 0.7355, 0, 0.3736], ["B", "4b", 0.3106, 0.1944, 0.7558], ["O", "2a", 0.1822, 0, 0.0901], ["O", "2a", 0.5618, 0, 0.2762], ["O", "4b", 0.1543, 0.1708, 0.5578], ["O", "4b", 0.3215, 0.4252, 0.4222], ["O", "4b", 0.3273, 0.269, 0.9502], ["O", "4b", 0.4496, 0.1437, 0.7547]], "relaxed_in": "r²SCAN", "starting_structure": "a measured one from the Crystallography Open Database"}, "values": {"spontaneous_polarisation_μC_per_cm2": null, "switching_barrier_upper_bound_meV_per_atom": 168, "polar_well_depth_upper_bound_meV_per_atom": 151, "ideal_switching_field_upper_bound_MV_per_cm": 182, "polarisation_by_this_route_μC_per_cm2": 28.9, "its_components_along_the_axes_μC_per_cm2": {"a": -20.7, "c": -24.7}, "quanta_between_branches_μC_per_cm2": {"a": 57.2, "c": 25.3}, "shifts_along_the_polarisation_Å": {"Ca1": 0.1, "Ca2": 0.56, "Sm": 0.12, "B1": 0.14, "B2": 0.11, "O1": -0.19, "O2": 0.23, "O3": 0.33, "O4": -0.36, "O5": -0.46, "O6": 0.48}, "reference_band_gap_eV": 3.37, "reference_energy_above_the_crystal_meV_per_atom": 151, "reference_structure": {"space_group": "Immm", "cell": {"a": 3.677, "b": 8.325, "c": 16.088}, "sites": [["Ca", "8l", 0, 0.2083, 0.3705], ["Sm", "2a", 0, 0, 0], ["B", "2d", 0.5, 0, 0.5], ["B", "4i", 0, 0, 0.1949], ["O", "4h", 0, 0.3156, 0.5], ["O", "4i", 0, 0, 0.2786], ["O", "4j", 0.5, 0, 0.4216], ["O", "8l", 0, 0.1403, 0.1481]]}}, "ground_state": {"method": "r²SCAN", "program": "our DFT code", "energy_above_hull_meV_per_atom": 0, "magnetic_order_without_4f_moments": "none"}, "notes_on_the_results": {"notes": ["The polarisation is given as this route's and not as the crystal's, since the route breaks covalent bonds of B and O, and so doesn't show that a field could reverse the crystal.", "The shifts of the crystal's sites run from the reference to the crystal, and are measured from the mean of the O atoms. The largest shift in any direction is 1.20 Å, of Ca.", "The path has a hump, 60% of the way from the crystal to the reference. It may be far smaller or absent on a better path, and another route could be easier. Without the hump, the barrier would be the reference's own height.", "The path has a gap at every point that was calculated.", "Another reference, in space group Cmmm, lies 394 meV per atom above the crystal. Its unrelaxed path's barrier is 394 meV per atom. By that route the polarisation would be 47.2 μC/cm² along [−0.24 0 1], since other atoms end in other places, and so more or less charge is carried across the crystal.", "The search went on to far references, which take a large shear, or a shift of over 1.2 Å for some atom or 0.56 Å as a root mean square, but any that DFT was given couldn't be relaxed, or changed too far as it relaxed."]}, "run_times": {"this_property": ["Our DFT code, r²SCAN relaxation, 8 runs (18 atoms): from 5 s (40 k-points, 2 steps) to 36 s (60 k-points, 22 steps) on 16 vCPUs, summing to 2.4 min.", "Our DFT code, r²SCAN single point, 2 runs (18 atoms): 15 s (160 k-points) and 16 s (192 k-points) on 4 vCPUs (AMD EPYC).", "Our DFT code, r²SCAN single point, 2 runs (18 atoms): 9 s (168 k-points) and 16 s (192 k-points) on 16 vCPUs.", "Our DFT code, r²SCAN single point with band energies, 2 runs (18 atoms, 40 k-points, bands at 76 k-points): 9 to 11 s each on 16 vCPUs.", "Our DFT code, r²SCAN single point with band energies, 2 runs (18 atoms, 40 k-points): 13 s (bands at 9 k-points) and 15 s (bands at 23 k-points) on 4 vCPUs (Intel Xeon).", "Our DFT code, r²SCAN single point with Berry-phase polarisation, 8 runs (18 atoms, 256 k-points): 7 to 37 s each on 16 vCPUs, summing to 2.7 min.", "Our DFT code, r²SCAN single point with Berry-phase polarisation, 8 runs (18 atoms, 63 k-points): 9 to 17 s each on 4 vCPUs (AMD EPYC), summing to 1.9 min.", "The learned potential PET-OMat, screening of polarisation-switching paths (18 atoms, 2 paths): 20 s on 4 vCPUs (AMD EPYC).", "Together these used 1.8 vCPU-hours."]}}